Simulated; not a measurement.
{"formula": "CaScF5", "space_group": "C2/c", "property": "refractive index and optical absorption", "method": {"name": "r²SCAN by independent particles, moved to HSE06's gap, without excitons, local fields, phonons or spin–orbit coupling", "program": "dft", "known_error": "In our tests on 54 crystals with direct gaps over 1.2 eV, it missed the refractive index measured below the gap by 3% on average, while Abbe numbers were about a quarter too high, and absorption near the edge was often only half the measured."}, "notes": ["The onsets rest on HSE06's gap, which is too narrow in such halides, and leave out excitons, which lower a real edge and so take back part of that error. In our tests on five, that gap lay from 1.5 eV under the measured edge of absorption to 0.3 above it.", "The remaining notes are on the crystal's structure and ground state.", "The gap of a halide in r²SCAN is typically 25 to 35% too narrow, by our tests."], "values": {"refractive_index_at_long_wavelengths": 1.43, "electronic_permittivity": 2.04, "refractive_index_at_589_nm": 1.43, "refractive_index_at_589_nm_by_polarisation": {"along c": 1.41, "along b": 1.44, "perpendicular to the bc plane": 1.45}, "birefringence_at_long_wavelengths": 0.04, "birefringence_at_589_nm": 0.042, "abbe_number": 86, "onset_of_direct_absorption_at_1_per_μm_eV": 9.2, "onset_above_band_gap_eV": 0.24, "onset_of_direct_absorption_at_10_per_μm_eV": 9.38, "direct_absorption_at_589_nm_per_μm": 0, "efficiency_of_an_ideal_solar_cell_0.5_μm_thick_by_direct_absorption_percent": 0.0}, "structure": {"cell": {"a": 9.204, "b": 6.637, "c": 7.815, "beta": 115.09}, "sites": [["Ca", "4e", 0, 0.4581, 0.25], ["Sc", "4a", 0, 0, 0], ["F", "4e", 0, 0.0909, 0.25], ["F", "8f", 0.0122, 0.3008, 0.9672], ["F", "8f", 0.236, 0.0239, 0.6225]], "relaxed_in": "r²SCAN", "starting_structure": "a calculated one from the Alexandria database"}, "ground_state": {"method": "r²SCAN", "program": "dft", "energy_above_hull_meV_per_atom": 35, "magnetic_order": "none"}, "notes_on_the_results": {"notes": ["Every transition is moved up by 1.73 eV, which makes the least direct gap 8.96 eV, as in HSE06. That is also its band gap.", "The transition across r²SCAN's least direct gap, at Γ, is forbidden or nearly so: its Kane energy 2|p|²/m is under 0.01 eV. The first transition at that point whose mean Kane energy is 1 eV or more lies 0.84 eV higher.", "Some polarisation reaches 1 per μm at 9.18 eV, and at 9.31 eV all of them do, a spread of 0.12 eV. The first polarisation lies along b and the last at 6° from c, 90° apart.", "Up to 16 eV, the mean ε₂, smoothed, has peaks of 2.3 at 9.9 eV and 3.1 at 12.6 eV."]}, "run_times": {"this_property": ["HSE06 single point with band energies (14 atoms, 30 k-points, bands at 5 k-points): 17 s on 16 vCPUs (AMD EPYC).", "r²SCAN single point with independent-particle optics, 2 runs (14 atoms, 75 k-points): 20 s (1 k-point for the optics, 54 empty bands) and 3.3 min (72 empty bands) on 4 vCPUs (AMD EPYC).", "Together these used 19 vCPU-minutes."]}}